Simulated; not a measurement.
{"formula": "La2PtCu3", "space_group": "Fmmm", "property": "optical response and colour of a metal", "method": {"name": "r²SCAN", "program": "dft", "known_error": "In our tests on 21 metals, its reflectance near 633 nm missed the measured one by 4 percentage points in the median, but by 19 to 28 in copper, TiN and AuAl₂, and in an earlier test by 38 in VN."}, "notes": ["The spectrum is that of independent particles, without local fields or spin–orbit coupling. The free electrons' damping isn't calculated, but taken as 0.1 eV. The transitions between bands are smeared by 0.1 eV, and their lifetimes, which would smooth peaks and dips, are left out.", "A reflectance is a flat surface's at normal incidence, and the colour is that of its mirror reflection in daylight. They and ε are means over polarisations. The film is free-standing and has that mean ε, and the sunlight is AM1.5G. The sphere is far smaller than the wavelength, and a value for a range is a mean over photon energy. The dip is the lowest clear local minimum from 390 to 750 nm, and its place is only rough.", "r²SCAN puts the filled d bands of Cu too high, so any transitions from them begin too low, in a true metal by some tenths of an eV. r²SCAN misplaces the f levels of La, so the transitions from or to them are unreliable.", "The lowest plasmon is taken as the first energy at which ε₁ rises through zero with an ε₂ under 2, or under 5 if that zero is sharp. The strongest peak of energy loss can lie far higher. Over 8 eV ε₁ often grazes zero, so the plasmon can be many eV wide, and another zero could have counted. Its energy hasn't been tested against measurement."], "structure": {"cell": {"a": 7.784, "b": 8.709, "c": 14.924}, "sites": [["La", "8f", 0.25, 0.25, 0.25], ["La", "8g", 0.2464, 0, 0], ["Pt", "8i", 0, 0, 0.1658], ["Cu", "8i", 0, 0, 0.3376], ["Cu", "16m", 0, 0.2425, 0.4186]], "relaxed_in": "r²SCAN", "starting_structure": "a calculated one from the Alexandria database"}, "values": {"unscreened_plasma_energy_of_free_electrons_eV": 4.37, "least_unscreened_plasma_energy_over_polarisations_eV": 3.78, "polarisation_of_plasmon_and_onset": "along b", "lowest_plasmon_eV": 11.6, "interband_onset_eV": null, "reflectance_percent": {"450 nm": 48, "550 nm": 41, "633 nm": 50, "650 nm": 56}, "permittivity_at_633_nm": {"ε1": -3.4, "ε2": 7.5}, "dip_in_reflectance": {"wavelength_nm": 580, "reflectance_percent": 37}, "interband_ε2": {"0.5 eV": 43, "0.75 eV": 44, "1 eV": 41, "1.25 eV": 31, "1.5 eV": 17, "2 eV": 7.2, "3 eV": 12, "5 eV": 6.0}, "plasmonic_quality_−ε1/ε2_at_633_nm": 0.46, "colour_CIELAB": {"L*": 71, "a*": 4, "b*": -7, "C*": 8}, "sunlight_absorbed_by_an_opaque_piece_percent": 39, "daylight_through_a_10_nm_film_percent": 39, "width_of_hyperbolic_range_eV": 0.0, "absorption_of_a_small_sphere_in_water_um2_per_um3": {"400 to 700 nm": 20, "700 to 1350 nm": 5.4}, "mean_interband_ε2_from_800_to_2500_nm": 36}, "ground_state": {"method": "r²SCAN", "program": "dft", "energy_above_hull_meV_per_atom": 26, "magnetic_order": "none"}, "notes_on_the_results": {"notes": ["The free electrons' plasma energy is 4.37 eV (3.8 along a, 4.7 along b and 4.6 along c). The plasmon is given for light polarised along b, where the crystal conducts best. That polarisation's ε₁ first rises through zero at 2.08 eV, but with an ε₂ of 8.1 that is too damped to count as a plasmon. The lowest zero that is sharp, or has little loss, is the plasmon at 11.60 eV.", "Up to 8 eV, the mean ε₂ of the transitions between bands has local peaks of 13 at 2.7 eV and 5.5 at 6.1 eV. For light polarised along b, the ε₂ of the transitions between bands is already over 1 at 0.3 eV, the lowest energy that is looked at, so no onset is given. A clear window, in which it stays under 1 just above the plasmon, is looked for only where the plasmon lies under 5 eV.", "At 633 nm, by axis, ε is −1.8 + 6.8i along a, −4.2 + 7.2i along b and −4.3 + 8.4i along c. Depending on the polarisation, it reflects 42% along a, 53% along b and 53% along c, a contrast of 11 points.", "Between 0.5 and 5 eV, a small sphere of it in water absorbs with its most prominent peak at 1.97 eV, where its cross-section for each volume is 28 μm² per μm³ and ε is −3.8 + 7.2i for the polarisation that absorbs most. By 5 eV that cross-section has risen further, to 90. The sphere's plasmon needs ε₁ near −3.5 and a small ε₂.", "From 2.39 eV to 3.88 eV, ε₁ is negative for one polarisation and positive for another, and that is the widest of several such stretches. But to count as hyperbolic it has to be larger in size than ε₂ in both, and no such range is 0.05 eV wide. Within that stretch it comes nearest at 2.85 eV, where ε is 3.9 + 14i along a, −2.9 + 12i along b and −3.7 + 13i along c."]}, "run_times": {"this_property": ["r²SCAN single point with independent-particle optics (12 atoms, 256 k-points, 130 empty bands, k·p interpolation between the k-points): 79 min on 4 vCPUs (Intel Xeon 6975P-C)."]}}